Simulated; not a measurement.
{"formula": "CaCdUF8", "space_group": "I-4m2", "property": "effective masses", "method": {"name": "r²SCAN+U without spin–orbit coupling or phonons, as the bare bands' conductivity masses, averaged over each edge's carriers at 300 K", "program": "The DFT code and BoltzTraP2 26.3.1"}, "notes": ["A carrier's mass is the harmonic mean over directions.", "The distance to the next band is the least at one k-point, among the states within 0.1 eV of the edge.", "A density-of-states mass is that of one band with both spins which would hold as many carriers.", "The moments are held in their order, which a real crystal may have lost at 300 K. Another order, even of nearly the same energy, can halve or double a heavy mass.", "Values are capped at 50 mₑ. A heavier mass is only rough, and the interpolation's noise can make it far too light.", "These masses can depend strongly on the U, and with the same U two codes differed by a quarter in one of our tests. Real carriers in such a crystal may hop as small polarons, which are left out.", "In reality an actinide's 5f bands are much changed by spin–orbit coupling and by correlation, which are left out, so the figures for any edge that is made of them are only a rough guide.", "Coordinates of k are in the reciprocal axes of the conventional cell.", "The remaining notes are on the crystal's structure and ground state.", "The ground state's moments on uranium are the spins alone, without the orbital moments that spin–orbit coupling brings. The real moments on uranium, and their order, may be quite different, or they may vanish.", "In our tests on UO₂, CeO₂ and CeF₃, the gap in r²SCAN+U was about 1 to 3 eV too narrow (against the measured gaps in Chen and Kaltsoyannis, J. Phys. Chem. C 126, 11426, 2022; Lukens et al., Chemical Science, 2023; and Itoh et al., Journal of Luminescence, 2009).", "r²SCAN+U can choose the wrong magnetic order, or give one to a crystal that really has none."], "caution": "Some of these results are doubtful; see the notes after them.", "structure": {"cell": {"a": 5.463, "c": 10.994}, "sites": [["Ca", "2a", 0, 0, 0], ["Cd", "2c", 0, 0.5, 0.25], ["U", "2d", 0, 0.5, 0.75], ["F", "16j", 0.2347, 0.2425, 0.8663]], "relaxed_in": "r²SCAN+U (U = 1 eV on uranium)", "starting_structure": "a calculated one, made by putting other elements into a structure from the Materials Project or the Crystallography Open Database and relaxing it with the learned potential PET-OMat"}, "values": {"electron_mass_mₑ": "over 50", "electron_masses_by_direction_mₑ": {"in the ab plane": "over 50", "along c": "over 50"}, "electron_density_of_states_mass_mₑ": 17, "effective_density_of_conduction_states_at_300_K_per_cm3": 1.8e+21, "conduction_bottom_at": "Γ", "distance_to_the_next_conduction_band_of_its_spin_eV": 0.16, "distance_to_the_conduction_bottom_of_the_other_spin_eV": 1.07, "hole_mass_mₑ": 26, "hole_masses_by_direction_mₑ": {"in the ab plane": 18, "along c": "over 50"}, "hole_density_of_states_mass_mₑ": 21, "effective_density_of_valence_states_at_300_K_per_cm3": 2.4e+21, "valence_top_at": "zone-boundary point k = (0.5, 0, 0.5)", "distance_to_the_next_valence_band_of_its_spin_eV": 0.0, "distance_to_the_valence_top_of_the_other_spin_eV": "over 3"}, "ground_state": {"method": "r²SCAN+U", "program": "dft", "energy_above_hull_meV_per_atom": 79, "magnetic_order": "ferromagnetic", "kind_of_order_is_decided_in_this_method": false}, "notes_on_the_results": {"notes": ["Electrons, whose edge lies at Γ: 68 mₑ in the ab plane and 460 along c, with a harmonic mean of 94. Their density-of-states mass, that of one band with both spins which would hold as many carriers as all their valleys do, is 17.0 mₑ. At the edge's own wavevector, the next band of its spin lies 0.29 eV higher. Among the states within 0.1 eV of the edge, that vertical distance falls to about 0.16 eV. The other spin's edge lies about 1.07 eV higher.", "Holes, whose edge lies at the zone-boundary point k = (0.5, 0, 0.5): 18.0 mₑ in the ab plane and 490 along c, with a harmonic mean of 26.4. Their density-of-states mass, that of one band with both spins which would hold as many carriers as all their valleys do, is 20.8 mₑ. At the edge's own wavevector, the next band of its spin lies 0.14 eV lower. Among the states within 0.1 eV of the edge, that vertical distance falls to zero. The other spin's edge lies about 3.07 eV lower.", "The gap of these bands, 1.86 eV, is well under HSE06's, 3.43, so their edges may be other states than the real ones, or have other shapes.", "The remaining notes are on the crystal's structure and ground state.", "The magnetic order is undecided, since the lowest states are too close to rank with confidence."], "on_the_method": {"known_error": "We have no test on magnets or on bands as narrow as its electrons' and holes', whose masses depend strongly on the functional and the U, and whose real carriers often hop as small polarons."}}, "run_times": {"this_property": ["r²SCAN+U single point with band energies, 4 runs (11 atoms, 256 k-points, spin-polarised): from 12 s (bands at 46 k-points) to 94 s (bands at 320 k-points) on 16 vCPUs, summing to 3.7 min.", "r²SCAN+U single point with band energies (11 atoms, 256 k-points, bands at 1 k-point, spin-polarised): 92 s on 4 vCPUs (Intel Xeon).", "BoltzTraP2, band interpolation and Boltzmann transport (11 atoms, 5 bands, 99 irreducible k-points): 7 s on 4 vCPUs (AMD EPYC).", "Together these used 66 vCPU-minutes."]}}